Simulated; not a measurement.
{"material": "amorphous Ge₂₆Se₇₄", "family": "selector and phase-change alloys", "design": {"base": "Se", "second": "Ge", "second_percent": 26, "third": null, "third_percent": 0, "fourth": null, "fourth_percent": 0}, "nominal_atomic_percent": {"Ge": 26.0, "Se": 74.0}, "method": "One cell of this glass, which learned potentials quenched from the melt and DFT then relaxed. One cell's values scatter about the glass's. The melts were cooled under a load, which was chosen to bring six trial glasses near their measured densities. So fast a quench leaves more disorder than a real glass has, and the composition may really crystallise or unmix. VASP then calculated the cells in r²SCAN+rVV10 at one k-point, without spin. A learned potential proposes how the ions follow a strain or a field, and directions in which it slides are pinned. That can leave one cell's modulus a fifth too high. The moduli are Voigt's averages, an upper bound. Neighbours are counted within 0.4 Å of the sum of their covalent radii but not across four-membered rings, and their means are over the atoms. The mean bond length averages each kind of bond's median. The formation energy is from the elements' crystals and molecules, with no correction. The electrons' responses are plain r²SCAN's. The spectrum is of independent electrons on a finer mesh, with the empty bands raised by HSE06's shift. Tauc's line is fitted where α is 100,000 to 400,000 per cm. The index is at 1550 nm, from that spectrum alone. The index leaves out the defects' absorption, below the Tauc gap or under 0.25 eV in r²SCAN. A nearly gapless cell's index can be a fifth from the others'.", "check_against_measurements": {"summary": "Against measurements on chalcogenide films and glasses, this method's mean error, and its root-mean-square error in a change, were: density 3% low and 4% (32 cases, and 1 with no value); Young's modulus 14% low and 20% (32 cases); index 7% high and 11% (18 cases); dielectric constant κ 4% high and 24% (8 cases, and 2 with no value); Tauc gap 22% low and 29% (27 cases). Over amorphous materials of all sorts, they were 1% high and 2% for 50 bond lengths, and 1% high and 13% for 53 coordination numbers. Between like materials the Tauc gap did no better than predicting no change. There were too few cases to judge dielectric constant κ. No formation energy or thermal conductivity was compared.", "properties": {"density": {"bar": "met", "least_change_taken_as_resolved": "10%"}, "Young's modulus": {"bar": "missed, with an error in a change of 20%, against a bar of 13% and 44% for predicting no change", "least_change_taken_as_resolved": "22%"}, "refractive index": {"bar": "missed, with an error in a change of 11%, against a bar of 3.5% and 22% for predicting no change", "least_change_taken_as_resolved": "13%"}, "mean bond length": {"bar": "missed, with an error in a change of 2.7% among films, against a bar of 2% and 22% for predicting no change", "least_change_taken_as_resolved": "4%"}, "mean coordination number": {"bar": "missed, with an error in a change of 13% (15% among films), against a bar of 10% and 69% for predicting no change", "least_change_taken_as_resolved": "17%"}}, "failed": {"Tauc gap, between like materials": "an error in a change of 29%, against a bar of 9% and 24% for predicting no change"}}, "atoms_in_the_cell": {"Ge": 26, "Se": 74}, "density_g_per_cm3": 4.172, "youngs_modulus_gpa": 12.905, "mean_coordination": 2.52, "mean_bond_length_angstrom": 2.374, "formation_energy_ev_per_atom": -0.148, "bulk_modulus_gpa": 10.256, "shear_modulus_gpa": 5.001, "failures": [], "structure_from_the_learned_potential": {"cubic_cell_side_angstrom": 14.555, "positions_angstrom": {"Ge": [[4.761, 6.165, 7.903], [6.574, 12.711, 8.902], [2.157, 13.35, 2.333], [10.683, 7.778, 0.498], [6.905, 11.691, 5.386], [13.605, 5.342, 1.605], [9.95, 4.076, 11.928], [7.112, 9.517, 13.947], [7.509, 13.961, 11.606], [3.532, 8.252, 14.26], [12.558, 11.0, 9.093], [0.496, 3.698, 10.996], [10.341, 10.812, 0.374], [1.812, 5.287, 2.702], [0.264, 12.267, 5.18], [13.41, 8.257, 7.95], [7.615, 2.962, 14.379], [3.251, 2.069, 2.241], [12.287, 5.604, 10.241], [8.957, 2.399, 6.153], [6.981, 8.05, 5.576], [5.335, 13.691, 3.716], [9.217, 6.0, 5.761], [11.419, 3.7, 4.17], [3.188, 10.181, 11.887], [5.573, 7.638, 11.248]], "Se": [[9.986, 3.494, 14.22], [1.85, 0.673, 0.918], [0.651, 11.595, 1.808], [8.703, 6.41, 0.475], [4.246, 12.922, 8.414], [4.337, 3.396, 0.548], [9.02, 4.362, 7.468], [8.144, 3.046, 10.834], [12.408, 2.629, 6.106], [2.54, 3.276, 12.092], [0.914, 11.854, 7.47], [4.52, 6.468, 13.07], [1.874, 1.161, 9.334], [3.286, 8.456, 2.067], [7.085, 11.719, 10.984], [0.929, 10.416, 3.831], [7.677, 13.418, 3.92], [10.766, 13.853, 10.406], [0.466, 2.98, 8.721], [10.329, 6.352, 11.353], [13.846, 12.971, 8.723], [7.369, 6.101, 4.29], [10.769, 9.285, 13.183], [10.583, 11.465, 10.277], [11.043, 14.053, 1.821], [9.237, 2.847, 3.83], [7.17, 9.815, 4.018], [7.312, 0.356, 9.441], [12.619, 6.586, 14.436], [2.068, 12.181, 11.46], [3.883, 6.4, 2.96], [10.715, 9.383, 2.244], [13.339, 2.423, 12.154], [8.884, 7.988, 6.997], [4.768, 10.337, 13.835], [4.628, 12.327, 5.58], [1.709, 14.063, 4.558], [2.628, 6.131, 8.936], [14.478, 6.51, 3.479], [8.085, 11.594, 0.031], [12.309, 6.107, 7.944], [0.804, 8.197, 6.591], [12.029, 9.95, 7.023], [6.883, 1.245, 6.349], [5.636, 2.588, 7.875], [4.301, 9.276, 10.051], [12.527, 12.888, 5.041], [7.702, 8.48, 11.897], [11.886, 12.578, 0.16], [9.744, 14.323, 12.433], [12.601, 3.261, 2.166], [11.29, 6.051, 4.568], [6.586, 3.814, 12.391], [12.746, 14.502, 3.305], [10.809, 1.012, 6.706], [13.724, 9.192, 10.123], [1.965, 3.272, 3.866], [4.856, 1.431, 3.869], [3.652, 2.475, 10.117], [4.879, 4.31, 6.415], [7.182, 8.011, 1.235], [7.455, 0.616, 0.305], [6.323, 6.004, 9.702], [8.009, 11.493, 7.449], [1.105, 4.884, 0.465], [14.359, 5.948, 11.31], [4.864, 8.196, 6.643], [4.387, 12.597, 1.886], [1.448, 5.981, 6.931], [6.368, 4.155, 1.487], [1.579, 8.913, 13.073], [11.781, 3.074, 10.538], [5.878, 14.542, 13.244], [3.734, 13.62, 10.67]]}}, "structure_relaxed_by_dft": {"cubic_cell_side_angstrom": 14.546, "positions_angstrom": {"Ge": [[4.795, 6.337, 7.959], [6.906, 12.881, 8.79], [1.984, 13.49, 2.525], [10.772, 7.534, 0.358], [6.96, 11.748, 5.289], [13.521, 5.046, 1.403], [9.827, 4.092, 11.79], [7.309, 9.591, 13.933], [7.901, 14.033, 11.563], [3.484, 8.651, 13.978], [12.71, 10.706, 9.229], [14.51, 2.898, 11.659], [10.598, 10.633, 0.376], [1.753, 5.415, 2.549], [0.377, 12.183, 5.455], [13.32, 7.97, 7.887], [7.508, 2.97, 14.379], [3.109, 2.182, 2.392], [12.202, 5.227, 10.098], [8.852, 2.387, 6.121], [6.964, 8.108, 5.484], [5.234, 13.767, 3.725], [9.139, 5.961, 5.658], [11.335, 3.604, 4.096], [3.652, 10.846, 11.753], [5.656, 7.915, 11.162]], "Se": [[9.838, 3.545, 14.122], [1.443, 0.886, 1.259], [0.519, 11.646, 2.085], [8.657, 6.342, 0.365], [4.584, 13.298, 8.34], [4.196, 3.416, 0.614], [8.89, 4.369, 7.39], [7.854, 3.226, 10.842], [12.268, 2.622, 6.103], [2.367, 2.833, 11.776], [1.138, 11.57, 7.647], [4.377, 6.777, 12.873], [1.556, 1.139, 8.768], [2.711, 8.645, 1.657], [7.377, 11.815, 10.857], [1.048, 10.405, 4.011], [7.596, 13.525, 3.818], [11.064, 13.698, 10.355], [13.943, 1.742, 9.564], [10.401, 6.334, 11.246], [14.128, 12.621, 9.044], [7.231, 6.102, 4.248], [10.897, 9.138, 13.114], [10.701, 11.33, 10.317], [11.146, 13.795, 2.002], [9.12, 2.807, 3.787], [7.253, 9.864, 3.916], [7.714, 0.498, 9.404], [12.527, 6.155, 14.135], [2.765, 12.999, 11.507], [3.679, 6.808, 2.703], [10.928, 9.085, 2.168], [13.448, 2.206, 13.521], [8.891, 7.984, 6.872], [5.032, 10.574, 13.841], [4.656, 12.279, 5.545], [1.727, 14.053, 4.831], [2.733, 6.541, 9.128], [14.253, 6.455, 3.185], [8.405, 11.586, 0.067], [12.172, 5.901, 7.818], [0.642, 7.788, 6.43], [12.1, 9.847, 7.088], [6.762, 1.286, 6.404], [5.527, 2.595, 7.945], [4.583, 9.686, 9.928], [12.613, 12.767, 5.327], [7.836, 8.52, 11.897], [12.101, 12.457, 0.268], [10.126, 14.354, 12.387], [12.439, 3.037, 2.078], [11.192, 5.967, 4.441], [6.252, 3.648, 12.475], [12.722, 14.386, 3.579], [10.691, 0.982, 6.661], [13.787, 8.739, 10.087], [2.181, 3.647, 4.042], [4.677, 1.487, 4.038], [2.632, 3.104, 9.459], [4.656, 4.35, 6.612], [7.286, 8.065, 1.197], [7.543, 0.642, 0.408], [6.452, 6.261, 9.659], [8.188, 11.555, 7.286], [1.103, 4.511, 0.447], [14.304, 5.286, 11.124], [4.854, 8.297, 6.563], [4.201, 12.838, 1.85], [1.406, 5.79, 7.357], [6.251, 4.165, 1.509], [1.787, 9.747, 12.737], [11.27, 3.02, 10.221], [6.195, 14.426, 13.197], [4.456, 14.284, 10.534]]}}, "run_times": ["melt and quench on a learned NEP in LAMMPS, and an anneal on PET-MAD-S 1.6, 6 runs (100 atoms): 993 to 1,116 s each on 4 vCPUs (AMD EPYC).", "r²SCAN+rVV10 relaxation in VASP, 6 runs (100 atoms): 371 to 2,393 s each on 16 vCPUs (AMD EPYC, Intel Xeon).", "r²SCAN response to a field in VASP, 4 runs (100 atoms): 1,391 to 3,781 s each on 16 vCPUs (AMD EPYC, Intel Xeon).", "r²SCAN+rVV10 force constants in VASP, 4 runs (100 atoms): 448 to 1,057 s each on 16 vCPUs (AMD EPYC, Intel Xeon).", "r²SCAN+rVV10 elastic constants in VASP, 6 runs (100 atoms): 624 to 1,967 s each on 16 vCPUs (AMD EPYC, Intel Xeon).", "HSE06 levels in VASP, 4 runs (100 atoms): 123 to 212 s each on 16 vCPUs (AMD EPYC, Intel Xeon).", "r²SCAN optical spectrum in VASP, 4 runs (100 atoms): 357 to 948 s each on 16 vCPUs (AMD EPYC, Intel Xeon)."]}